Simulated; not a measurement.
{"series": "Zn on Cd's site in different crystals", "what_changes": "the host, in order of its band gap", "about": "These values are gathered from the members' own records, and the series may have further members that aren't given here. A pair of members is compared in the methods that have both. The methods disagree on it if two put it in opposite orders, each by more than any stated margin, and it's otherwise too close to tell if one is within that margin. Signs are counted likewise. A percentage is null where the mean size is within the margin. Agreement between methods doesn't show that they're right.", "quantities": [{"quantity": "the donor level, at which it stops being positive, in eV below the conduction-band bottom", "methods_and_checks": ["Each member is one guest atom in a supercell at one k-point, corrected for the cell's size, and usually by a larger cell in r²SCAN, which in narrow gaps has four. With VASP its structures were searched for in PBEsol and relaxed in r²SCAN, with rVV10 where that is named. The hybrids HSE06 and DD-RSH-CAM, in our DFT code, start mainly from those and from each other's, and r²SCAN's levels are set against HSE06's band edges, so the three aren't independent. Spin–orbit coupling is left out. Where an element has several sites, members may be on different ones. A value that isn't settled is left out, and the members' own records have further doubts. On 104 measured levels r²SCAN was 14% of the gap off on average, which passed our mark. It missed on 3d metals on a site and in Ge. On 105 measured levels HSE06 was 13% of the gap off on average, which passed our mark. It missed on 3d metals on a site, on interstitials and in Ge. On 98 measured levels DD-RSH-CAM was 16% of the gap off on average, which passed our mark. It missed on 3d metals on a site, on interstitials, in Ge, on single acceptors, on interstitial hydrogen and on 3d metals. The tests of the method as it's run here weren't blind: the calculation, and our rules for which values count, were refined after results on those cases had been seen, though nothing was fitted to them. In earlier blind tests against measurement, all three passed our mark on hydrogen and missed it on single donors, and r²SCAN passed it on 3d metals and missed it on single acceptors. A level in the gap is never negative, so the tally of signs says nothing here."], "members": [{"member": "CdSe (P6_3mc)", "note": "None was found in each method."}, {"member": "CdTe (F-43m)", "note": "None was found in each method."}, {"member": "CdS (F-43m)", "note": "It is (+2/0) in DD-RSH-CAM. None was found in r²SCAN and HSE06.", "DD-RSH-CAM": 2.52}, {"member": "CdS (P6_3mc)", "note": "It is (+2/0) in DD-RSH-CAM. None was found in r²SCAN+rVV10 and HSE06.", "DD-RSH-CAM": 2.65}, {"member": "Mg3CdTe4 (P-43m)", "note": "It is (+2/0) in DD-RSH-CAM. None was found in r²SCAN+rVV10 and HSE06.", "DD-RSH-CAM": 3.3}]}, {"quantity": "formation energy from the elements at 0 K, with the Fermi level in mid-gap, in eV", "methods_and_checks": ["The guest comes from its element at 0 K, and any atom that it replaces returns to its own, so no compound limits their chemical potentials. The Fermi level is in the middle of HSE06's gap, and each method has its own lowest charge there. The elements have r²SCAN's structures and magnetic orders in each method, but for weak moments and moves worth under 0.05 eV, and any change that r²SCAN found in a larger supercell is added in each. Unless it's noted otherwise, the r²SCAN and rev-vdW-DF2 values are VASP's, shifted by our DFT code's difference from it on single points in r²SCAN. The HSE06 value comes from the same code and supercells as its levels, with no dispersion forces. The rev-vdW-DF2 value comes from single points in VASP on r²SCAN's structures and spins, at each charge within 0.5 eV of the lowest in r²SCAN. HSE06's and rev-vdW-DF2's formation energies haven't been checked against measurements."], "members": [{"member": "CdSe (P6_3mc)", "r²SCAN+rVV10": -0.1, "HSE06": -0.23, "rev-vdW-DF2": -0.24}, {"member": "CdTe (F-43m)", "r²SCAN+rVV10": 0.04, "HSE06": -0.06, "rev-vdW-DF2": -0.08}, {"member": "CdS (F-43m)", "r²SCAN": -0.23, "HSE06": -0.31, "rev-vdW-DF2": -0.31}, {"member": "CdS (P6_3mc)", "r²SCAN+rVV10": -0.27, "HSE06": -0.38, "rev-vdW-DF2": -0.38}, {"member": "Mg3CdTe4 (P-43m)", "r²SCAN+rVV10": 0.08, "HSE06": -0.01, "rev-vdW-DF2": -0.03}], "agreement": {"margin": 0.1, "all methods": {"on_each_member's_sign": {"agree": 2, "disagree": 0, "too_close_to_tell": 3}, "on_each_pair's_order": {"agree": 7, "disagree": 0, "too_close_to_tell": 3}}, "rev-vdW-DF2 against HSE06": {"on_each_member's_sign": {"agree": 3, "disagree": 0, "too_close_to_tell": 2}, "on_each_pair's_order": {"agree": 7, "disagree": 0, "too_close_to_tell": 3}, "mean_difference": -0.01, "mean_absolute_difference_as_percent_of_the_mean_size": 5.1, "mean_absolute_difference_in_changes_between_members_as_percent_of_their_mean_size": 6.1}, "r²SCAN+rVV10 against HSE06": {"on_each_member's_sign": {"agree": 1, "disagree": 0, "too_close_to_tell": 3}, "on_each_pair's_order": {"agree": 5, "disagree": 0, "too_close_to_tell": 1}, "mean_difference": 0.107, "mean_absolute_difference_as_percent_of_the_mean_size": 63.2, "mean_absolute_difference_in_changes_between_members_as_percent_of_their_mean_size": 10.2}}}]}